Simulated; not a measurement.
{"formula": "LuYN2", "space_group": "R-3m", "property": "electric field gradients and quadrupole couplings", "method": {"name": "r²SCAN", "program": "dft", "known_error": "In our tests on 74 crystals, 83 quadrupole couplings of various elements lay typically 10% from the measured ones, and within 25% four times in five, though small ones can be far off."}, "notes": ["The gradients are for atoms at rest. Vzz is the tensor's principal value of largest size. A coupling is the size of eQVzz/h, for the isotope's tabulated quadrupole moment Q (Stone, IAEA, INDC(NDS)-0833, 2021).", "Spin–orbit coupling is left out, which can move the gradients at and beside Lu. In our tests it moved some heavy elements' by next to nothing, and Bi's in Bi₂Se₃ by over half."], "caution": "The crystal's structure or ground state is in some doubt; see the notes after the results.", "values": {"sites": {"Lu": {"Vzz_1e21_V_per_m2": 1.98, "asymmetry": 0.0, "isotope": "175Lu", "quadrupole_coupling_size_MHz": 167, "highest_NQR_line_MHz": 35.7}, "Y": {"Vzz_1e21_V_per_m2": -0.98, "asymmetry": 0.0}, "N": {"Vzz_1e21_V_per_m2": -0.022, "asymmetry": 0.0, "Vzz_axis": "along c", "isotope": "14N", "quadrupole_coupling_size_MHz": 0.011, "highest_NQR_line_MHz": 0.008}}}, "structure": {"cell": {"a": 3.405, "c": 16.688}, "sites": [["Lu", "3a", 0, 0, 0], ["Y", "3b", 0, 0, 0.5], ["N", "6c", 0, 0, 0.2521]], "relaxed_in": "r²SCAN", "starting_structure": "a calculated one from the Alexandria database"}, "ground_state": {"method": "r²SCAN", "program": "dft", "energy_above_hull_meV_per_atom": 8, "magnetic_order": "none"}, "notes_on_the_results": {"notes": ["By Löwdin's projections, N's p orbital along the axis of Vzz holds 1.42 electrons, and the two across it 1.42 each on average. These counts move charge from anions to cations, so they compare only between sites with like neighbours, and to about 0.03 electron. In our tests an imbalance of under 0.2 electron followed the gradient poorly.", "The remaining notes are on the crystal's structure and ground state.", "In r²SCAN, a gap as narrow as this crystal's is often half the real one, or less."]}, "run_times": {"this_property": ["r²SCAN single point with electric field gradients (4 atoms, 864 k-points): 10 s on 4 vCPUs (Intel Xeon).", "r²SCAN single point (4 atoms, 864 k-points): 11 s on 4 vCPUs (Intel Xeon).", "Together these used 84 vCPU-seconds."]}}